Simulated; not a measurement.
{"formula": "U2Ir3Si5", "space_group": "Ibam", "property": "a calculation that gave no result", "of": {"calculation": "small strains"}, "method": {"name": "small strains, for the crystal as relaxed in r²SCAN", "program": "The DFT code for the ground state"}, "notes": ["The remaining notes are on the crystal's structure and ground state.", "A partly filled 5f shell has several states in r²SCAN, and a calculation can end in one that is up to 0.1 eV per atom above the lowest, with another gap and another ranking of the magnetic orders. In our tests, r²SCAN's volumes for metals with moments on uranium ran from 4% too small to 7% too large.", "DFT can miss strong correlation in the 5f bands of uranium, so the real states at the Fermi level may be quite different.", "r²SCAN can give a metal moments that are too large, or that the real one lacks, and can choose the wrong order."], "caution": "The crystal's structure or ground state is in some doubt; see the notes after the results.", "structure": {"cell": {"a": 9.923, "b": 11.421, "c": 5.923}, "sites": [["U", "8j", 0.2264, 0.3678, 0], ["Ir", "4a", 0, 0, 0.25], ["Ir", "8j", 0.1139, 0.6403, 0], ["Si", "4b", 0.5, 0, 0.25], ["Si", "8g", 0, 0.2265, 0.25], ["Si", "8j", 0.1532, 0.1065, 0]], "relaxed_in": "r²SCAN", "starting_structure": "a calculated one from the Open Quantum Materials Database"}, "ground_state": {"method": "r²SCAN", "program": "dft", "energy_above_hull_meV_per_atom": 0, "magnetic_order": "antiferromagnetic"}, "notes_on_the_results": {"notes": ["A strained cell's electrons did not reach self-consistency.", "The remaining notes are on the crystal's structure and ground state.", "The ground state's moments on uranium are the spins alone, without the orbital moments that spin–orbit coupling brings. The real moments on uranium, and their order, may be quite different, and in many such metals they vanish.", "Against the structure on which the magnetic orders were first compared, the lowest one's relaxation strains the crystal by up to 1.3% and shifts atoms by up to 0.06 Å.", "Spin–orbit coupling takes the ground state's density of states at the Fermi level from 0.53 to 0.64 per eV per atom."]}, "run_times": {"this_calculation": ["r²SCAN relaxation in a fixed cell for the elastic constants, with its SCF unconverged, 10 runs (20 atoms, 10×10×10 k-mesh, spin-polarised): 29 to 66 min each on 16 vCPUs (AMD EPYC), summing to 6.7 h."]}}